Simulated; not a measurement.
{"conductor": "Rh (fcc)", "boundary": "Σ5 (001) twist boundary", "disorientation_deg": 36.9, "guest": "P", "series": ["The resistance that guests add to the Σ5 (001) twist boundary of Rh (fcc)", "The resistance that P adds to conductors' grain boundaries"], "method": "Landauer transmission at zero bias between two semi-infinite perfect crystals, from plane-wave PAW DFT in our DFT code, in r²SCAN, PBEsol and LAK (the meta-GGA of Lebeda, Aschebrock and Kümmel), all on one structure. The junction's potential comes from a slab of 141 atoms, with about 15 Å or more of each crystal, k-points that span 38 Å or more, a Gaussian smearing of 0.1 eV and no search for lower electronic states. Each crystal's potential comes from a bulk run of its own. The plane waves fade out smoothly around 450 eV in r²SCAN, 360 eV in PBEsol and 570 eV in LAK. The conductance per area, G, is averaged over the electrons' energies at 300 K, with the atoms at rest, and is summed over 456 inequivalent k-points in r²SCAN, which the program refined. With G₁ and G₂ the perfect crystals' ballistic conductances, the specific resistance is 1/G − (1/G₁ + 1/G₂)/2, a formula that takes the arriving electrons' directions to be randomised. 1 fΩ m² is 10⁻¹⁵ Ω m². Those sizes and methods are of the cell with 2.77 guests per nm². The clean boundary has the same cutoffs, in its own repeat.", "structure_found_by": "The clean boundary is flat, ordered and at 0 K. 1,241 trials on interatomic potentials, ranked by the learned potential PET-MAD, proposed its forms. r²SCAN relaxed the best in a periodic bicrystal, whose boundaries are about 15 Å apart, and this is the lowest that ended soundly, or the simplest that ties with it. It was then set between two perfect crystals at r²SCAN's lattice, which were held at the offset of that bicrystal's grains, and r²SCAN relaxed the 23 Å between them again, in a slab with about 7 Å or more of each. At 1.38 guests per nm², a learned potential proposed the guest's sites, r²SCAN relaxed 16 of them, and the lowest sound one was taken. Each denser cell starts from that site in a smaller repeat, with no new search, so it needn't be the lowest form at its coverage, and whether it would form wasn't calculated. Every cell was relaxed as a bicrystal with guests at one of its two boundaries, whose grains could part and slide, and then between perfect crystals as the clean one was. The guests are an ordered array, and not a random one. The dilute guest had no moment over 0.1 μB, so no cell has spin.", "tests": "On 15 ordered grain boundaries in 11 conductors, 25 Å of each crystal in the slab changed the resistance by at most 0.5%. Relaxing a region about 10 Å thicker around each of those boundaries changed its resistance by at most 2%. As a second code, SIESTA with TBtrans repeated 200 of our smaller ordered boundaries in PBEsol, on the same structures and by the same formula. Of those, 95 had a guest, and 183 were drawn at random. It gave no result on 2 more. Our DFT code's whole resistance differed from SIESTA's by a median 1.3%, and by at most 20%. In seven null tests, in which the guest was the host's own atom in a shaken supercell, the resistance came within 1.5% of the clean boundary's, and our margin for a real change is twice that. Without the refined run, what the guests add in the main method moved by a median 0.2% of the clean boundary's resistance, and by at most 3%, in 51 cells of 19 cases. A null test at copper's coherent twin was then 3.6% off, so without that run the margin is 7% at a boundary that reflects under a tenth.", "lab_check": "We found no usable measurement of what a known amount of an impurity adds to a boundary's resistance. On elemental metals' clean boundaries this method missed its lab check, as in earlier studies, since real polycrystals resisted up to several times as much.", "the_dilute_site": {"about": "In r²SCAN, PBEsol and RPBE, on r²SCAN's structures, scaled to each method's lattice, at a fixed length and at 0 K. A negative energy favours the boundary over the guest's lowest site in the bulk. In 20 tests, twice the area moved such an energy by about 0.04 eV on average (3 to 6% of the mean size), and by 0.2 eV at most. The lab check above isn't of these energies.", "sort": "an added atom", "distance_from_the_boundary's_plane_A": 0.02, "segregation_energy_eV": {"r²SCAN": -1.27, "PBEsol": -1.17, "RPBE": -1.29}}, "by_coverage": [{"guests_per_nm2": 1.38, "guests'_spacing_along_their_rows_and_between_those_A": [8.5, 8.5], "doubts": ["Some of these results are doubtful; see the notes after them."], "results": {"r²SCAN": {"specific_resistance_fOhm_m2": 0.42, "conductance_per_fOhm_m2": 1.19, "perfect_crystal's_ballistic_conductance_per_fOhm_m2": 2.38, "percent_of_channels_reflected": 50.0, "percent_that_must_reflect_for_want_of_a_channel_at_the_same_wavevector_of_this_cell": 3.0, "program's_estimate_of_the_k_sum's_error_in_the_conductance_percent": 0.9}, "PBEsol": {"specific_resistance_fOhm_m2": 0.431, "conductance_per_fOhm_m2": 1.172, "perfect_crystal's_ballistic_conductance_per_fOhm_m2": 2.37, "percent_of_channels_reflected": 50.5, "percent_that_must_reflect_for_want_of_a_channel_at_the_same_wavevector_of_this_cell": 3.0, "program's_estimate_of_the_k_sum's_error_in_the_conductance_percent": 0.9}, "LAK": {"specific_resistance_fOhm_m2": 0.407, "conductance_per_fOhm_m2": 1.213, "perfect_crystal's_ballistic_conductance_per_fOhm_m2": 2.4, "percent_of_channels_reflected": 49.4, "percent_that_must_reflect_for_want_of_a_channel_at_the_same_wavevector_of_this_cell": 3.0, "program's_estimate_of_the_k_sum's_error_in_the_conductance_percent": 1.0}}, "clean_boundary's_specific_resistance_fOhm_m2": {"r²SCAN": 0.398, "PBEsol": 0.421, "LAK": 0.375}, "added_resistance_fOhm_m2": {"r²SCAN": 0.022, "PBEsol": 0.01, "LAK": 0.032}, "added_as_percent_of_the_clean": {"r²SCAN": 6, "PBEsol": 2, "LAK": 9}, "agreement": "The change is within our margin of 3% in some of the methods.", "in_r²SCAN": {"guest's_neighbours_within_1.25_times_its_shortest_bonds_A": {"Rh": [2.3, 2.31, 2.31, 2.31, 2.31, 2.31, 2.31, 2.32]}, "widening_over_the_clean_boundary_A": 0.1, "grains'_slide_from_the_start_A": 0.69, "largest_change_in_a_distance_under_3.5_A_from_the_start_A": 0.57, "guest's_Bader_charge_e": 0.14}, "notes_on_the_results": {"doubts": ["From its start at the searched site the grains slid by 0.7 Å, and neighbours' distances changed by up to 0.6 Å. So the boundary has changed its form, and the added resistance includes that.", "The methods differ by more than twofold on what the guest adds, so its size is unsettled.", "In r²SCAN and PBEsol and LAK this cell or the clean one lacks the second, refined self-consistent run, so their difference is less sure."]}}, {"guests_per_nm2": 2.77, "guests'_spacing_along_their_rows_and_between_those_A": [6.0, 6.0], "doubts": ["Some of these results are doubtful; see the notes after them."], "results": {"r²SCAN": {"specific_resistance_fOhm_m2": 0.446, "conductance_per_fOhm_m2": 1.154, "perfect_crystal's_ballistic_conductance_per_fOhm_m2": 2.38, "percent_of_channels_reflected": 51.5, "percent_that_must_reflect_for_want_of_a_channel_at_the_same_wavevector_of_this_cell": 5.0, "program's_estimate_of_the_k_sum's_error_in_the_conductance_percent": 0.8}, "PBEsol": {"specific_resistance_fOhm_m2": 0.454, "conductance_per_fOhm_m2": 1.14, "perfect_crystal's_ballistic_conductance_per_fOhm_m2": 2.36, "percent_of_channels_reflected": 51.7, "percent_that_must_reflect_for_want_of_a_channel_at_the_same_wavevector_of_this_cell": 5.0, "program's_estimate_of_the_k_sum's_error_in_the_conductance_percent": 0.8}, "LAK": {"specific_resistance_fOhm_m2": 0.44, "conductance_per_fOhm_m2": 1.167, "perfect_crystal's_ballistic_conductance_per_fOhm_m2": 2.4, "percent_of_channels_reflected": 51.4, "percent_that_must_reflect_for_want_of_a_channel_at_the_same_wavevector_of_this_cell": 4.0, "program's_estimate_of_the_k_sum's_error_in_the_conductance_percent": 0.9}}, "clean_boundary's_specific_resistance_fOhm_m2": {"r²SCAN": 0.398, "PBEsol": 0.421, "LAK": 0.375}, "added_resistance_fOhm_m2": {"r²SCAN": 0.048, "PBEsol": 0.032, "LAK": 0.065}, "added_as_percent_of_the_clean": {"r²SCAN": 12, "PBEsol": 8, "LAK": 17}, "agreement": "All 3 methods with a value have it raise the resistance, by 8% to 17%.", "in_r²SCAN": {"guest's_neighbours_within_1.25_times_its_shortest_bonds_A": {"Rh": [2.31, 2.31, 2.31, 2.31, 2.31, 2.31, 2.31, 2.31]}, "widening_over_the_clean_boundary_A": 0.21, "grains'_slide_from_the_start_A": 0.82, "largest_change_in_a_distance_under_3.5_A_from_the_start_A": 0.68, "guest's_Bader_charge_e": 0.15}, "notes_on_the_results": {"doubts": ["From its start at the searched site the grains slid by 0.8 Å, and neighbours' distances changed by up to 0.7 Å. So the boundary has changed its form, and the added resistance includes that.", "The methods differ by more than twofold on what the guest adds, so its size is unsettled.", "In r²SCAN and PBEsol and LAK this cell or the clean one lacks the second, refined self-consistent run, so their difference is less sure."]}}], "the_boundary": {"about": "In r²SCAN, for the clean boundary in the periodic bicrystal. A bond joins atoms within 3.24 Å. An atom is disturbed if its neighbours lie, as a root mean square, over a tenth of the shortest bond from their places in either grain.", "lattice_constants_A": [3.801, 3.801, 3.801], "energy_J_m2": 1.203, "excess_volume_A3_per_A2": 0.25, "repeat's_area_A2": 36.1, "the_boundary's_plane_is": "no mirror or glide plane", "disturbed_atoms_per_nm2": 27.7, "net_bonds_missing_per_nm2": 22.2, "shortest_distances_A": {"bicrystal": {"Rh–Rh": 2.46}, "bulk": {"Rh–Rh": 2.69}}}, "structure_at_2.77_guests_per_nm2": {"guest's_place_among_the_atoms_between_counted_from_0": 30, "repeat_in_the_plane_A": [[6.0093, 0.0, 0.0], [0.0, 6.0093, 0.0]], "lower_crystal": {"fills_the_heights_below_A": 2.978, "vectors_A": [[-1.2019, 2.4037, 0.0], [-2.4037, -1.2019, 0.0], [1.8028, -0.6009, 1.9003]], "atoms_A": [["Rh", 4.818, 2.404, 7.729]]}, "atoms_between_A": [["Rh", 1.212, 3.607, 3.927], ["Rh", 4.817, 2.405, 3.927], ["Rh", 2.413, 1.203, 3.927], ["Rh", 0.01, 0.002, 3.928], ["Rh", 3.616, 4.809, 3.927], ["Rh", 3.014, 3.008, 5.826], ["Rh", 0.61, 1.805, 5.821], ["Rh", 4.216, 0.604, 5.821], ["Rh", 1.812, 5.411, 5.821], ["Rh", 5.417, 4.21, 5.821], ["Rh", 0.008, 0.004, 7.719], ["Rh", 4.815, 2.411, 7.727], ["Rh", 3.61, 4.811, 7.727], ["Rh", 2.416, 1.206, 7.727], ["Rh", 1.21, 3.606, 7.727], ["Rh", 4.22, 0.594, 9.632], ["Rh", 1.805, 5.425, 9.631], ["Rh", 0.597, 1.802, 9.632], ["Rh", 3.012, 3.01, 9.633], ["Rh", 5.428, 4.218, 9.631], ["Rh", 4.821, 2.416, 11.515], ["Rh", 2.418, 1.201, 11.515], ["Rh", 3.606, 4.82, 11.515], ["Rh", 1.203, 3.605, 11.515], ["Rh", 0.007, 0.006, 11.537], ["Rh", 3.012, 3.011, 13.353], ["Rh", 0.681, 1.891, 13.468], ["Rh", 4.132, 0.681, 13.469], ["Rh", 5.342, 4.132, 13.468], ["Rh", 1.891, 5.341, 13.467], ["P", 0.007, 0.006, 14.615], ["Rh", 5.343, 1.89, 15.763], ["Rh", 4.133, 5.341, 15.763], ["Rh", 1.892, 0.681, 15.761], ["Rh", 0.682, 4.131, 15.761], ["Rh", 3.013, 3.012, 15.877], ["Rh", 0.007, 0.007, 17.693], ["Rh", 3.606, 1.203, 17.715], ["Rh", 1.203, 2.418, 17.715], ["Rh", 4.821, 3.606, 17.715], ["Rh", 2.418, 4.821, 17.715], ["Rh", 3.011, 3.012, 19.597], ["Rh", 0.596, 4.22, 19.598], ["Rh", 4.219, 5.428, 19.598], ["Rh", 5.427, 1.805, 19.598], ["Rh", 1.804, 0.597, 19.598], ["Rh", 3.608, 1.211, 21.503], ["Rh", 1.208, 2.416, 21.503], ["Rh", 2.413, 4.816, 21.503], ["Rh", 4.813, 3.61, 21.503], ["Rh", 0.006, 0.008, 21.51], ["Rh", 1.808, 0.611, 23.409], ["Rh", 0.607, 4.216, 23.409], ["Rh", 5.413, 1.812, 23.409], ["Rh", 4.212, 5.417, 23.409], ["Rh", 3.01, 3.014, 23.404], ["Rh", 3.61, 1.212, 25.303], ["Rh", 2.408, 4.818, 25.303], ["Rh", 1.206, 2.414, 25.303], ["Rh", 0.004, 0.01, 25.302], ["Rh", 4.812, 3.616, 25.303]], "upper_crystal": {"fills_the_heights_above_A": 26.251, "vectors_A": [[-2.4037, 1.2019, 0.0], [-1.2019, -2.4037, 0.0], [1.8028, 0.6009, 1.9003]], "atoms_A": [["Rh", 0.003, 6.02, 21.5]]}}, "run_times": ["r²SCAN relaxation between two leads, in our DFT code (100 atoms): 15 s on one H200.", "r²SCAN relaxation of a bicrystal and its third vector, in our DFT code, 2 runs (76 to 151 atoms): 13 to 23 s each on one H100.", "r²SCAN relaxation of a bicrystal and its third vector, in our DFT code (150 atoms): 110 s on 32 vCPUs (Intel Xeon).", "r²SCAN relaxation between two leads, in our DFT code, 2 runs (101 to 191 atoms): 19 to 26 s each on one H100.", "r²SCAN transmission in our DFT code, 2 runs (141 to 271 atoms): 103 to 311 s each on one H100.", "PBEsol transmission in our DFT code, 3 runs (140 to 271 atoms): 92 to 223 s each on one H100.", "LAK transmission in our DFT code, 2 runs (141 to 271 atoms): 113 to 307 s each on one H100.", "r²SCAN transmission in our DFT code (140 atoms): 1,880 s on 32 vCPUs (Intel Xeon).", "LAK transmission in our DFT code (140 atoms): 3,527 s on 32 vCPUs (Intel Xeon).", "r²SCAN relaxation of a bicrystal and its third vector, in our DFT code (75 atoms): 55 s on 16 vCPUs (AMD EPYC)."]}